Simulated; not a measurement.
{"step": "Mo((CH3)3CN)2(N(CH3)2)2* → Mo((CH3)3CN)2(CH3NCH2)(N(CH3)2)* + H*", "covered_by": "N(CH3)2*, 5 in the cell, or 3.0 a nm²", "face": "Mo(321)", "about": "Part of a network of reactions for the thermal atomic layer deposition of Mo on itself. The slab was cut from the crystal at rev-vdW-DF2's lattice (a = 3.149 Å), and is 8.2 Å thick, with its lowest 45% of atoms held. It has narrow (110) terraces, between close-packed steps. In rev-vdW-DF2's tests of this slab with Cl, CO and an adatom, a finer k-mesh than the energies' moved an energy of adsorption by up to 0.02 eV (0.9%), a wider cell (where the site was the same) by 0.010 eV (0.5%), and more held layers by 0.007 eV (0.4%), where the percentages are of those energies' mean size.", "method": "Plane-wave PAW DFT in our DFT code. rev-vdW-DF2 made the structures and vibrations, from starts that learned potentials proposed, and r²SCAN+rVV10, optB88-vdW and RPBE are single points on those structures. optB88-vdW is close kin to rev-vdW-DF2, so their agreement shows little. RPBE has no dispersion, so it binds large fragments too weakly, to the slab and to each other. A star marks what is adsorbed. Energies are electronic, with no zero-point energy unless they say so. PET-MAD ran with D3 dispersion. The slab is Mo99, with its lowest 45 atoms held, in a cell of 1.67 nm² by 27.5 Å, with a dipole correction. Its k-mesh is 2×2 shifted for structures and 2×2 shifted for energies, which are extrapolated from a Gaussian smearing of 0.2 eV. Each energy had a search for lower electronic states. rev-vdW-DF2's also tested for a magnet, and the other methods have spin only where it found one. In a bond or a structure the slab's atoms are marked (s) and the layer's (l), and z is from the slab's highest atom under the layer alone. Atoms count as bonded within 1.22 times the sum of their covalent radii plus 0.1 Å, and hollows of different stacking aren't told apart. Wavenumbers are with the slab held still, so by the reduced mass the stretch of a bond to one of its atoms is too low, by up to about half where that atom is much the lighter. The layer is held still too, so the stretch of a heavy atom's bond to one of its light atoms can be several times too low. The layer's copies are spectators, and whatever the equation names is added to them. Every structure has that same count, which stay whole on the slab but are arranged anew, and its energy is taken against the layer alone, as its own search arranged it, which needn't be the lowest way. What is added can squeeze the spectators into the rest of a small cell, which can cost more than on a wide face at this coverage. Only a metal atom that is added, bare or in a complex, may bond to spectators, and not if one of its ligands is their like. Any other bond to one counts as another species, and so as another step. Whether such a layer would form, or last at a process's temperature, isn't tested here. Each reactant and product is at its lowest found, in a cell of its own with the whole layer. But Mo((CH3)3CN)2(N(CH3)2)2* was sought by landing the free molecule, so a lower form may lie behind a barrier. A path may pass through such a form, and the values still count from the given one.", "the_layer_alone_in_rev-vdW-DF2": {"copies_by_their_bonds": {"N to 2 Mo": 5}}, "search": "The learned potential PET-MAD began 18 scans and 40 guesses with the bonds half made, tried tops in 64 further arrangements of the spectators, and refined the lowest. DFT tried 1 of its lowest paths, and a lower one may exist. Moves between sites, of the spectators too, are taken to be faster than the step.", "known_errors": ["Against 15 barriers of small molecules on Ru, Rh, Ir and NiAl, derived from measurements (three are those of functionals that match molecular beams, one of them RPBE), the mean absolute error was 0.41 eV (46% of the mean size) in rev-vdW-DF2, 0.50 (55%) in r²SCAN+rVV10, 0.35 (39%) in optB88-vdW and 0.16 (18%) in RPBE. On average rev-vdW-DF2 put the 7 from the gas 0.56 eV (77%) too low, the 5 splittings on the surface 0.29 eV (31%) too low and the 3 recombinations 0.28 eV (22%) too high. In rev-vdW-DF2, 29 differences between them of over 0.2 eV (0.87 on average) were 58% off, and 86% had the right sign. So rev-vdW-DF2 missed our pass mark (0.2 eV and 25%, with differences under 50% off and 85% right in sign). RPBE met it. Trends between faces are barely tested. No measured case had a halogen, a precursor or a large ligand, or was on Mo or a silicide.", "In all 26 whole reactions that were checked against tabulated enthalpies (of metal halides, carbonyls and RuO₄), all four methods put the way from the gaseous precursor to the film too far uphill, by a mean 1.6 to 1.9 eV a molecule (47% to 57% of the mean size). Their spread doesn't show this error, and how it's shared among the steps is unknown.", "That check is of clean faces. Among spectators only two values were checked, water's binding among O on Ru and CO's barrier to burning among O on Rh (with 0.44 of a layer, against the measured 0.5), and the mean absolute error was 0.18 eV (20% of the mean size) in rev-vdW-DF2, 0.33 (37%) in r²SCAN+rVV10, 0.18 (21%) in optB88-vdW and 0.27 (30%) in RPBE. These are too few for a pass.", "A lower arrangement may exist. A fragment that is no step's reactant has seldom had such a start.", "Of 161 random states and tops on covered faces, a search twice as long from another seed found one lower by over 0.1 eV for 29 (18%), by 1.12 eV at most, and only a higher one for 25. It found one for 1 of the 2 that had none.", "In 14 random cases with no spin in the narrower cells, VASP's r²SCAN+rVV10 gave the saddles' heights over their two ends within 0.008 eV of this program's on average (1.0% of their mean size), and 0.04 eV at worst."], "outcome": "The top is a saddle that was converged on DFT's forces, with a negative curvature along its mode. DFT relaxations from its two sides gave the structures before and after it. Those could stop at 0.05 eV/Å, so either may be a shelf and no true minimum.", "top_above_the_reactants_eV": {"covered": {"rev-vdW-DF2": 1.02, "r²SCAN+rVV10": 0.38, "optB88-vdW": 1.47, "RPBE": 7.12, "range": "6.74 eV, 270% of their mean size (1.09 eV without RPBE)"}, "clean": {"rev-vdW-DF2": 0.54, "r²SCAN+rVV10": 0.57, "optB88-vdW": 0.64, "RPBE": 0.61}}, "top_above_the_free_molecule_eV": {"covered": {"rev-vdW-DF2": 0.43, "r²SCAN+rVV10": -0.32, "optB88-vdW": 0.58, "RPBE": 7.52, "range": "7.84 eV, 354% of their mean size (0.90 eV without RPBE)", "signs": "differ"}, "clean": {"rev-vdW-DF2": -4.43, "r²SCAN+rVV10": -5.14, "optB88-vdW": -4.33, "RPBE": -0.12}}, "rise_of_the_top_from_the_clean_face_eV": {"rev-vdW-DF2": 4.85, "r²SCAN+rVV10": 4.82, "optB88-vdW": 4.91, "RPBE": 7.64, "range": "2.82 eV, 51% of their mean size (0.09 eV without RPBE)", "signs": "agree"}, "rates": {"about": "By transition-state theory, at kT/h over the highest in free energy of the top and the two sides, with no tunnelling, diffusion or count of equivalent paths. Where two fragments meet, a constant is per site, and is to be multiplied by both coverages. The adsorbate's atoms vibrate harmonically on a rigid slab, with imaginary modes and those under 50 cm⁻¹ raised to that, which understates the entropy of what is loosely bound. They leave out the layer's own vibrations and the entropy of its arrangements. The products apart have no energy here, so no rise to them is counted.", "°C": [200, 300, 400], "forward": {"rev-vdW-DF2_zero_point_change_to_the_top_eV": -0.19, "rev-vdW-DF2_prefactor_over_the_top_at_300_°C_per_s": "3.8e+06", "log10_rate_constant_per_s": {"rev-vdW-DF2": [-2.1, -0.7, 0.3], "r²SCAN+rVV10": [4.6, 4.9, 5.0], "optB88-vdW": [-6.9, -4.7, -3.1], "RPBE": [-67.1, -54.3, -45.4], "range": [71.7, 59.2, 50.4], "range_without_RPBE": [11.5, 9.6, 8.1]}}, "from_the_gas": {"about": "Of an ideal gas that is trapped at every collision, and then either leaves or takes this step, on 15 sites a nm². It assumes a free way to where the path begins, which may be a ready hole in the layer, so the real chance may be orders of magnitude lower.", "collisions_per_site_and_s_at_10_Pa": [4500.0, 4100.0, 3700.0], "log10_chance_per_collision_if_the_way_in_is_free": {"rev-vdW-DF2": [-15.7, -15.2, -14.8], "r²SCAN+rVV10": [-7.7, -8.6, -9.2], "optB88-vdW": [-17.4, -16.6, -16.0], "RPBE": [-91.2, -77.5, -67.9], "range": [83.5, 68.9, 58.7], "range_without_RPBE": [9.7, 8.0, 6.8]}}}, "in_rev-vdW-DF2": {"apart": {"Mo((CH3)3CN)2(N(CH3)2)2*": "it lies clear of the slab"}, "along_the_path": {"before": {"eV_against_the_top_on_the_structures_mesh": -0.61, "parting_C39–H40_Å": 1.11, "bonded": "Mo to 5 Mo; N to 2 Mo (×2); N to 1 Mo; C to 1 Mo; H to 1 Mo"}, "top": {"eV_against_the_top_on_the_structures_mesh": 0.0, "parting_C39–H40_Å": 1.48, "bonded": "Mo to 5 Mo; N to 2 Mo (×2); N to 1 Mo; C to 1 Mo (×2); H to 1 Mo (×3)"}, "after": {"eV_against_the_top_on_the_structures_mesh": -1.72, "parting_C39–H40_Å": 2.31, "bonded": "Mo to 6 Mo; N to 2 Mo (×2); N to 1 Mo; H to 1 Mo (×2); C to 1 Mo; H to 3 Mo"}}, "at_the_top": {"bonds_to_the_slab_Å": {"Mo1–Mo(s)": [2.56, 2.88, 2.97, 3.1, 3.17], "N15–Mo(s)": [2.07, 2.13], "N29–Mo(s)": [2.09, 2.14], "N34–Mo(s)": [2.25], "C35–Mo(s)": [2.61], "H37–Mo(s)": [2.11], "C39–Mo(s)": [2.28], "H40–Mo(s)": [1.92], "H41–Mo(s)": [1.94]}, "own_bonds_Å": {"C2–C6": 1.55, "C6–C7": 1.53, "C6–C11": 1.53, "Mo1–N15": 2.19, "C6–N15": 1.51, "C16–C20": 1.54, "C20–C21": 1.53, "C20–C25": 1.53, "Mo1–N29": 2.27, "C20–N29": 1.51, "Mo1–N34": 2.13, "C30–N34": 1.46, "N34–C35": 1.45, "C35–H37": 1.14, "C39–H41": 1.2, "Mo1–N43": 2.11, "C39–N43": 1.36, "N43–C44": 1.47}, "bader_charge_e": -2.08, "bader_charges_e": {"Mo1": 1.14, "C2": 0.02, "C6": 0.32, "C7": -0.03, "C11": 0.01, "N15": -1.18, "C16": 0.01, "C20": 0.33, "C21": 0.01, "C25": 0.01, "N29": -1.17, "C30": 0.3, "N34": -1.1, "C35": 0.23, "C39": 0.24, "N43": -1.11, "C44": 0.32}, "work_function_eV": {"the_layer_alone": 3.42, "with_it": 2.85}, "wavenumbers_cm-1": "977i 77 90 104 108 123 134 143 162 163 170 174 183 195 199 203 211 221 227 238 240 248 255 256 268 276 291 291 309 326 336 341 361 364 388 391 405 418 431 438 449 476 507 518 524 538 546 552 576 681 759 771 800 855 860 889 897 907 912 915 927 943 944 961 992 1001 1010 1017 1026 1028 1066 1083 1089 1140 1143 1147 1183 1189 1193 1195 1198 1208 1291 1304 1328 1328 1330 1334 1344 1361 1366 1372 1375 1385 1405 1406 1409 1410 1418 1419 1423 1425 1428 1431 1435 1441 1446 1451 1456 1464 1475 1498 1892 2464 2711 2807 2859 2861 2889 2891 2903 2919 2925 2940 2946 2950 2959 2962 2974 3006 3013 3023 3030 3045 3049 3055 3061 3063 3112 3125 3142", "to_the_nearest_spectators_Å": ["H41–H(l) 1.91", "H36–H(l) 1.93", "H37–H(l) 2.01"], "structure_Å": "Mo1 0.00 0.00 0.99; C2 0.22 -2.54 4.15; H3 -0.38 -1.68 4.45; H4 1.27 -2.34 4.35; H5 -0.08 -3.37 4.82; C6 -0.05 -3.02 2.71; C7 -1.54 -3.40 2.65; H8 -1.71 -4.11 1.80; H9 -1.86 -3.92 3.56; H10 -2.17 -2.51 2.50; C11 0.74 -4.32 2.54; H12 1.82 -4.18 2.55; H13 0.47 -5.02 3.35; H14 0.47 -4.78 1.57; N15 0.19 -2.12 1.52; C16 3.17 -1.73 2.97; H17 4.06 -1.97 2.38; H18 3.42 -1.86 4.04; H19 2.40 -2.44 2.68; C20 2.73 -0.29 2.68; C21 3.95 0.60 2.94; H22 4.37 0.38 3.93; H23 3.69 1.67 2.91; H24 4.74 0.42 2.19; C25 1.64 0.18 3.65; H26 0.68 -0.29 3.42; H27 1.51 1.27 3.60; H28 1.89 -0.08 4.69; N29 2.25 -0.17 1.25; C30 -0.71 2.69 2.30; H31 -0.28 2.60 3.32; H32 -0.87 3.77 2.09; H33 -1.68 2.20 2.27; N34 0.17 2.10 1.29; C35 1.47 2.73 1.40; H36 2.21 2.17 0.81; H37 1.42 3.83 1.09; H38 1.84 2.80 2.45; C39 -3.05 0.09 1.29; H40 -3.37 -0.74 0.12; H41 -3.38 1.21 1.01; H42 -3.91 -0.29 1.85; N43 -1.86 -0.03 1.97; C44 -2.04 -0.12 3.42; H45 -2.38 -1.11 3.76; H46 -1.10 0.13 3.94; H47 -2.78 0.62 3.77; Mo(s) -0.94 -0.77 -1.62; Mo(s) 1.37 0.62 -1.73; Mo(s) -0.61 2.29 -0.81; Mo(s) -0.84 -2.86 -0.11; Mo(s) 1.58 -1.73 -0.05; Mo(s) 3.74 -0.13 -0.22; Mo(s) 1.73 3.74 -1.00; Mo(s) -2.94 0.87 -0.85; H(l) -3.63 2.03 2.72; H(l) 4.10 2.54 0.91; H(l) 1.27 5.02 2.70"}}, "notes": ["Mo((CH3)3CN)2(N(CH3)2)2* is bound differently on the clean face (Mo to 5 Mo; N to 1 Mo (×4); C to 1 Mo; H to 1 Mo), so the two faces' values are of unlike states.", "Past the top further bonds part, to give Mo((CH3)3CN)(CH3NCH2)(N(CH3)2)* + (CH3)3CN* + H*, so the path doesn't end at the equation's products.", "In RPBE the reactant lies above the free molecule at this structure, so barriers and rates from that state mean little there."], "doubts": ["The barrier to getting through the layer from the gas has no estimate here, and may be what limits this step.", "Some of these results are doubtful; see the notes after them."], "notes_on_the_results": {"doubts": ["Mo((CH3)3CN)2(N(CH3)2)2* had the program's warning on its electronic state: density in vacuum.", "In rev-vdW-DF2 1 of 6 starts of Mo((CH3)3CN)2(N(CH3)2)2* didn't stay as they were. The lowest of those became Mo((CH3)3CN)(N(CH3)2)2* + (CH3)3CN*, 0.19 eV below the given state, which may be short-lived.", "In rev-vdW-DF2 3 of 7 starts of Mo((CH3)3CN)2(N(CH3)2)2* on the clean face didn't stay as they were. The lowest of those became Mo((CH3)3CN)2(N(CH3)2)* + N(CH3)2*, 1.67 eV below the given state, which may be short-lived."]}, "run_times": ["a search for a fragment's layers with the learned potential PET-MAD (216 atoms): 6,592 s on 16 vCPUs (Intel Xeon).", "anneals by molecular dynamics, and relaxations with a learned potential, and not DFT (144 atoms): 97 s on one shared H100.", "relaxations with a learned potential, and not DFT (144 atoms): 2 s on one shared H100.", "rev-vdW-DF2 relaxation of a slab in our DFT code, 4 runs (144 atoms): 239 to 516 s each on 16 vCPUs (AMD EPYC, Intel Xeon).", "rev-vdW-DF2 single point on a slab in our DFT code, with a search for lower electronic states, 3 runs (144 to 191 atoms): 69 to 942 s each on 16 vCPUs (AMD EPYC).", "a search for a fragment's poses with the learned potential PET-MAD (146 atoms): 4,624 s on 16 vCPUs (Intel Xeon).", "a search for a step's saddles with the learned potential PET-MAD, 2 runs (146 to 191 atoms): 1,628 to 2,474 s each on 16 vCPUs (AMD EPYC, Intel Xeon).", "a search for a fragment's poses among spectators with the learned potential PET-MAD (191 atoms): 3,118 s on 16 vCPUs (AMD EPYC).", "rev-vdW-DF2 search for a saddle and its ends in our DFT code, with the learned potential PET-MAD choosing the steps (191 atoms): 1,475 s on 16 vCPUs (AMD EPYC).", "r²SCAN+rVV10 single point on a slab in our DFT code, with a search for lower electronic states, 2 runs (144 to 191 atoms): 340 to 671 s each on 16 vCPUs (AMD EPYC, Intel Xeon).", "optB88-vdW single point on a slab in our DFT code, with a search for lower electronic states, 2 runs (144 to 191 atoms): 74 to 115 s each on 16 vCPUs (AMD EPYC, Intel Xeon).", "RPBE single point on a slab in our DFT code, with a search for lower electronic states, 2 runs (144 to 191 atoms): 98 to 122 s each on 16 vCPUs (Intel Xeon).", "rev-vdW-DF2 force constants of an adsorbate by finite differences in our DFT code, 8 runs (191 atoms): 1,524 to 4,454 s each on 16 vCPUs (AMD EPYC, Intel Xeon)."]}